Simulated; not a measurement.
{"formula": "Sr2CrSbO6", "space_group": "I4/m", "property": "magnetocrystalline anisotropy and orbital moments", "method": {"name": "r²SCAN with spin–orbit coupling, in the projected form, by second variation", "program": "dft", "known_error": "On insulators with first-row d³ or high-spin d⁵ ions in our tests, it missed the measured anisotropy by up to 0.35 meV per magnetic atom. On eight of those in the DFT code, second variation missed by up to 0.13 meV, which was half of that crystal's measured value, and gave the wrong sign for one with a tiny anisotropy. r²SCAN has no unique form for spins that can tilt. On 60 random magnets with small cells, in the DFT code but with older PAW data and coarser k-meshes, the spin–orbit part in its multicollinear form, which we trust less, differed from the projected form's by a median of 21%, and had the other sign for 6. In the projected form, second variation came within 10% of self-consistent runs for 56 of the 58 of those that had both."}, "notes": ["Spin–orbit coupling is added to the collinear state by second variation. In r²SCAN the spin moments within atomic spheres are Cr ±2.40 μB. This calculation leaves out the U, so its moments and gap differ from the ground state's. Without spin–orbit coupling, and on a rough k-mesh, the gap is about 1.9 eV.", "The anisotropy is for 0 K, and includes the dipolar energy. We haven't tested the orbital moments against measurements.", "The remaining notes are on the crystal's structure and ground state.", "In our tests on oxides, the gap in r²SCAN with a U missed measured ones by 0.5 eV on average, and was about as often too wide as too narrow.", "r²SCAN+U can choose the wrong magnetic order, or give one to a crystal that really has none."], "caution": "Some of these results are doubtful; see the notes after them.", "structure": {"cell": {"a": 5.545, "c": 7.963}, "sites": [["Sr", "4d", 0, 0.5, 0.25], ["Cr", "2a", 0, 0, 0], ["Sb", "2b", 0, 0, 0.5], ["O", "4e", 0, 0, 0.2514], ["O", "8h", 0.2138, 0.289, 0]], "relaxed_in": "r²SCAN+U (U = 1 eV on Cr)", "starting_structure": "a calculated one from the Materials Project"}, "values": {"anisotropy_constant_MJ_per_m3": -0.019, "anisotropy_energy_meV_per_magnetic_atom": -0.015, "easy_plane_at_right_angles_to": "c", "direction_is_clear_of_the_known_error": false, "orbital_moments_μB": {"spins along c": {"Cr": -0.029}, "spins along a": {"Cr": -0.029}}}, "ground_state": {"method": "r²SCAN+U", "program": "dft", "energy_above_hull_meV_per_atom": 0, "magnetic_order": "antiferromagnetic"}, "notes_on_the_results": {"notes": ["In the calculated order, spins are parallel out to 5.55 Å, and opposed in all of the Cr–Cr pairs at 5.59 Å and in none at 7.84 Å. The real crystal's pattern can be another.", "The spins come out lying in the plane at right angles to c. Along c they cost 0.0149 meV per magnetic atom more, so K = −0.0194 MJ/m³. K is less than semilocal functionals usually miss by in an insulator, so which direction is easier isn't settled.", "In meV per magnetic atom, the energy along a less that along c is made of −0.0012 from spin–orbit coupling in second variation and −0.0137 from the dipolar fields between the atoms (without a sample's shape). Half the change in each element's spin–orbit energy is Sr −0.0002, Cr −0.0014, Sb +0.0006, O −0.0002. That splits what two elements cause together equally between them, and would add up to the first part if second order were exact.", "Orbital moments are means over a site's atoms, projected on orthogonalised (Löwdin) atomic orbitals, in second variation, and positive where parallel to the atom's spin.", "The dipolar part is summed over the spin density of the run without spin–orbit coupling. It leaves out each atom's field on itself, taking an atom to be all the points that lie nearest to it. With touching spheres as the atoms, it would be −0.0134 meV per magnetic atom, in place of −0.0137.", "In its projected form, r²SCAN sees the spin density only along the direction that is being tested, so a tilt of the spins away from that direction has no exchange field.", "The finest k-mesh has 256 points, with a smearing of 0.05 eV. The directions are compared by their free energies at that smearing. The PAW data and the cutoff, of 594 eV, are the defaults of the DFT code."]}, "run_times": {"this_property": ["r²SCAN single point (20 atoms, 32 k-points, spin-polarised): 12 s on 4 vCPUs (Intel Xeon).", "NumPy and SciPy, dipolar sum over the spin density: 9 s on 4 vCPUs (Intel Xeon).", "r²SCAN single point with force-theorem magnetic anisotropy, continued from the converged state, 2 runs (20 atoms, 32 k-points, spin-polarised): 42 s and 1.8 min (256-point k-mesh for the non-self-consistent bands) on 4 vCPUs (Intel Xeon).", "Together these used 11 vCPU-minutes."]}}